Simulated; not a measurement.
{"series": "Cu adatoms on Cu(110), under strain", "what_changes": "the biaxial strain", "about": "These values are gathered from the members' own records, and the series may have further members that aren't given here. A pair of members is compared in the methods that have both. The methods disagree on it if two put it in opposite orders, each by more than any stated margin, and it's otherwise too close to tell if one is within that margin. Signs are counted likewise. A percentage is null where the mean size is within the margin. Agreement between methods doesn't show that they're right.", "quantities": [{"quantity": "barrier for hopping, in the easiest direction, in eV", "methods_and_checks": [{"for": ["3% of biaxial compression", "1.5% of biaxial compression", "1.5% of biaxial tension", "3% of biaxial tension"], "about": "Plane-wave PAW in the DFT code. Sites and paths were searched on a learned potential that was corrected to each member's first method, and were converged in every semilocal one, while any hybrid's values are single points. A barrier for hopping is the highest saddle on the lowest route that was found from the adatom's lowest site to a copy of it, less that site's energy. On flat faces, mostly of metals, r²SCAN+rVV10's barriers have a median error of 26% against 87 measurements, which misses our mark of 20%. No strained, capped, alloyed or partly covered metal was among them."}, {"for": ["no strain"], "about": "Plane-wave PAW in the DFT code. Sites and paths were searched on a learned potential that was corrected to each member's first method, and were converged in every semilocal one, while any hybrid's values are single points. A barrier for hopping is the highest saddle on the lowest route that was found from the adatom's lowest site to a copy of it, less that site's energy. On flat faces, mostly of metals, r²SCAN+rVV10's barriers have a median error of 26% against 87 measurements, which misses our mark of 20%."}], "members": [{"member": "3% of biaxial compression", "r²SCAN+rVV10": 0.248, "PBEsol": 0.261, "RPBE": 0.207}, {"member": "1.5% of biaxial compression", "r²SCAN+rVV10": 0.329, "PBEsol": 0.341, "RPBE": 0.281}, {"member": "no strain", "r²SCAN+rVV10": 0.313, "PBEsol": 0.325, "RPBE": 0.27}, {"member": "1.5% of biaxial tension", "r²SCAN+rVV10": 0.294, "PBEsol": 0.305, "RPBE": 0.254}, {"member": "3% of biaxial tension", "r²SCAN+rVV10": 0.27, "PBEsol": 0.28, "RPBE": 0.232}], "agreement": {"margin": 0.02, "all methods": {"on_each_member's_sign": {"agree": 5, "disagree": 0}, "on_each_pair's_order": {"agree": 7, "disagree": 0, "too_close_to_tell": 3}}, "PBEsol against r²SCAN+rVV10": {"on_each_member's_sign": {"agree": 5, "disagree": 0}, "on_each_pair's_order": {"agree": 7, "disagree": 0, "too_close_to_tell": 3}, "mean_difference": 0.0116, "mean_absolute_difference_as_percent_of_the_mean_size": 4.0, "mean_absolute_difference_in_changes_between_members_as_percent_of_their_mean_size": 3.4}, "RPBE against r²SCAN+rVV10": {"on_each_member's_sign": {"agree": 5, "disagree": 0}, "on_each_pair's_order": {"agree": 8, "disagree": 0, "too_close_to_tell": 2}, "mean_difference": -0.042, "mean_absolute_difference_as_percent_of_the_mean_size": 14.4, "mean_absolute_difference_in_changes_between_members_as_percent_of_their_mean_size": 11.2}}}, {"quantity": "barrier for hopping, in any other direction, in eV", "methods_and_checks": [{"for": ["3% of biaxial compression", "1.5% of biaxial compression", "1.5% of biaxial tension", "3% of biaxial tension"], "about": "Plane-wave PAW in the DFT code. Sites and paths were searched on a learned potential that was corrected to each member's first method, and were converged in every semilocal one, while any hybrid's values are single points. A barrier for hopping is the highest saddle on the lowest route that was found from the adatom's lowest site to a copy of it, less that site's energy. On flat faces, mostly of metals, r²SCAN+rVV10's barriers have a median error of 26% against 87 measurements, which misses our mark of 20%. No strained, capped, alloyed or partly covered metal was among them."}, {"for": ["no strain"], "about": "Plane-wave PAW in the DFT code. Sites and paths were searched on a learned potential that was corrected to each member's first method, and were converged in every semilocal one, while any hybrid's values are single points. A barrier for hopping is the highest saddle on the lowest route that was found from the adatom's lowest site to a copy of it, less that site's energy. On flat faces, mostly of metals, r²SCAN+rVV10's barriers have a median error of 26% against 87 measurements, which misses our mark of 20%."}], "members": [{"member": "3% of biaxial compression", "r²SCAN+rVV10": 1.207, "PBEsol": 1.218, "RPBE": 0.933}, {"member": "1.5% of biaxial compression", "r²SCAN+rVV10": 1.303, "PBEsol": 1.304, "RPBE": 1.005}, {"member": "no strain", "r²SCAN+rVV10": 1.347, "PBEsol": 1.345, "RPBE": 1.036}, {"member": "1.5% of biaxial tension", "r²SCAN+rVV10": 1.327, "PBEsol": 1.326, "RPBE": 1.032}, {"member": "3% of biaxial tension", "r²SCAN+rVV10": 1.287, "PBEsol": 1.288, "RPBE": 1.011}], "agreement": {"margin": 0.02, "all methods": {"on_each_member's_sign": {"agree": 5, "disagree": 0}, "on_each_pair's_order": {"agree": 8, "disagree": 0, "too_close_to_tell": 2}}, "PBEsol against r²SCAN+rVV10": {"on_each_member's_sign": {"agree": 5, "disagree": 0}, "on_each_pair's_order": {"agree": 8, "disagree": 0, "too_close_to_tell": 2}, "mean_difference": 0.002, "mean_absolute_difference_as_percent_of_the_mean_size": 0.2, "mean_absolute_difference_in_changes_between_members_as_percent_of_their_mean_size": 8.7}, "RPBE against r²SCAN+rVV10": {"on_each_member's_sign": {"agree": 5, "disagree": 0}, "on_each_pair's_order": {"agree": 8, "disagree": 0, "too_close_to_tell": 2}, "mean_difference": -0.291, "mean_absolute_difference_as_percent_of_the_mean_size": 22.5, "mean_absolute_difference_in_changes_between_members_as_percent_of_their_mean_size": 30.0}}}, {"quantity": "barrier for exchange with a surface atom, in eV", "methods_and_checks": [{"for": ["3% of biaxial compression", "1.5% of biaxial compression", "1.5% of biaxial tension", "3% of biaxial tension"], "about": "Plane-wave PAW in the DFT code. Sites and paths were searched on a learned potential that was corrected to each member's first method, and were converged in every semilocal one, while any hybrid's values are single points. In an exchange the adatom takes a surface atom's place, and that atom becomes the adatom. On flat faces, mostly of metals, r²SCAN+rVV10's barriers have a median error of 26% against 87 measurements, which misses our mark of 20%. No strained, capped, alloyed or partly covered metal was among them."}, {"for": ["no strain"], "about": "Plane-wave PAW in the DFT code. Sites and paths were searched on a learned potential that was corrected to each member's first method, and were converged in every semilocal one, while any hybrid's values are single points. In an exchange the adatom takes a surface atom's place, and that atom becomes the adatom. On flat faces, mostly of metals, r²SCAN+rVV10's barriers have a median error of 26% against 87 measurements, which misses our mark of 20%."}], "members": [{"member": "3% of biaxial compression", "r²SCAN+rVV10": 0.248, "PBEsol": 0.261, "RPBE": 0.207}, {"member": "1.5% of biaxial compression", "r²SCAN+rVV10": 0.331, "PBEsol": 0.344, "RPBE": 0.276}, {"member": "no strain", "r²SCAN+rVV10": 0.377, "PBEsol": 0.39, "RPBE": 0.319}, {"member": "1.5% of biaxial tension", "r²SCAN+rVV10": 0.4, "PBEsol": 0.41, "RPBE": 0.339}, {"member": "3% of biaxial tension", "r²SCAN+rVV10": 0.398, "PBEsol": 0.405, "RPBE": 0.337}], "agreement": {"margin": 0.02, "all methods": {"on_each_member's_sign": {"agree": 5, "disagree": 0}, "on_each_pair's_order": {"agree": 7, "disagree": 0, "too_close_to_tell": 3}}, "PBEsol against r²SCAN+rVV10": {"on_each_member's_sign": {"agree": 5, "disagree": 0}, "on_each_pair's_order": {"agree": 7, "disagree": 0, "too_close_to_tell": 3}, "mean_difference": 0.0112, "mean_absolute_difference_as_percent_of_the_mean_size": 3.2, "mean_absolute_difference_in_changes_between_members_as_percent_of_their_mean_size": 4.0}, "RPBE against r²SCAN+rVV10": {"on_each_member's_sign": {"agree": 5, "disagree": 0}, "on_each_pair's_order": {"agree": 7, "disagree": 0, "too_close_to_tell": 3}, "mean_difference": -0.0552, "mean_absolute_difference_as_percent_of_the_mean_size": 15.7, "mean_absolute_difference_in_changes_between_members_as_percent_of_their_mean_size": 12.4}}}, {"quantity": "adsorption energy, in eV", "methods_and_checks": ["Plane-wave PAW in the DFT code. Sites and paths were searched on a learned potential that was corrected to each member's first method, and were converged in every semilocal one, while any hybrid's values are single points. An adsorption energy is from the clean slab and the free atom, and is negative where the atom binds. Against 26 measured adsorption energies of metal atoms, nearly all on metals, r²SCAN+rVV10's median error is 26% (0.53 eV; always guessing the measured median gives 15%), and it binds too strongly in 21. That misses our mark of 10%."], "members": [{"member": "3% of biaxial compression", "r²SCAN+rVV10": -3.703, "PBEsol": -3.664, "RPBE": -2.746}, {"member": "1.5% of biaxial compression", "r²SCAN+rVV10": -3.697, "PBEsol": -3.658, "RPBE": -2.742}, {"member": "no strain", "r²SCAN+rVV10": -3.739, "PBEsol": -3.695, "RPBE": -2.754}, {"member": "1.5% of biaxial tension", "r²SCAN+rVV10": -3.76, "PBEsol": -3.714, "RPBE": -2.775}, {"member": "3% of biaxial tension", "r²SCAN+rVV10": -3.773, "PBEsol": -3.73, "RPBE": -2.806}], "agreement": {"margin": 0.02, "all methods": {"on_each_member's_sign": {"agree": 5, "disagree": 0}, "on_each_pair's_order": {"agree": 5, "disagree": 0, "too_close_to_tell": 5}}, "PBEsol against r²SCAN+rVV10": {"on_each_member's_sign": {"agree": 5, "disagree": 0}, "on_each_pair's_order": {"agree": 7, "disagree": 0, "too_close_to_tell": 3}, "mean_difference": 0.0422, "mean_absolute_difference_as_percent_of_the_mean_size": 1.1, "mean_absolute_difference_in_changes_between_members_as_percent_of_their_mean_size": 9.1}, "RPBE against r²SCAN+rVV10": {"on_each_member's_sign": {"agree": 5, "disagree": 0}, "on_each_pair's_order": {"agree": 6, "disagree": 0, "too_close_to_tell": 4}, "mean_difference": 0.97, "mean_absolute_difference_as_percent_of_the_mean_size": 26.0, "mean_absolute_difference_in_changes_between_members_as_percent_of_their_mean_size": 42.1}}}]}